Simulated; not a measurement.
{"formula": "CaBi2O4", "space_group": "C2/m", "property": "band gap", "method": {"name": "HSE06, without phonons or spin–orbit coupling, but for the values that name the coupling", "program": "dft", "known_error": "In our tests on 150 semiconductors to which it gave 1 to 4 eV, HSE06 missed the measured gap by 0.3 eV on average, and was up to about 1 eV too narrow in ionic ones."}, "notes": ["HSE06's band edges were sought on its k-mesh, at points where the ground state's bands lie at or near their edges, and where its own levels pointed to a narrower gap. So a place that symmetry doesn't fix is usually taken from those bands, and is only rough.", "The change that spin–orbit coupling makes to the gap is from HSE06 made self-consistent with it.", "In our tests on 16 gaps under 4 eV, HSE06 with the coupling was 0.2 eV narrower than measured on average, and it can be 1 eV narrower in an ionic crystal.", "Coordinates of k are in the reciprocal axes of the conventional cell."], "structure": {"cell": {"a": 11.241, "b": 3.519, "c": 6.653, "beta": 112.82}, "sites": [["Ca", "2a", 0, 0, 0], ["Bi", "4i", 0.2131, 0, 0.7294], ["O", "4i", 0.1831, 0, 0.3236], ["O", "4i", 0.368, 0, 0.0434]], "relaxed_in": "r²SCAN", "starting_structure": "a calculated one from the Alexandria database"}, "values": {"band_gap_eV": 2.91, "gap_type": "indirect", "valence_top_at": "near k = (0.3, 0, −0.17)", "conduction_bottom_at": "zone-boundary point k = (1, 0, 0)", "least_direct_gap_eV": 3.16, "least_direct_gap_at": "zone-boundary point k = (1, 0, 0)", "band_gap_with_spin_orbit_eV": 2.85, "least_direct_gap_with_spin_orbit_eV": 3.09}, "ground_state": {"method": "r²SCAN", "program": "dft", "energy_above_hull_meV_per_atom": 27, "band_gap_eV": 2.24, "band_gap_with_spin_orbit_eV": 2.17, "magnetic_order": "none"}, "notes_on_the_results": {"notes": ["The remaining notes are on the crystal's structure and ground state.", "The crystal lies 27 meV per atom above another structure of this formula, one from the Materials Project in space group C2/c."]}, "run_times": {"this_property": ["HSE06 single point with band energies, 2 runs (7 atoms): 6 s (36 k-points, bands at 1 k-point) and 10 s (80 k-points, bands at 2 k-points) on 16 vCPUs (AMD EPYC).", "HSE06+SOC single point with band energies (7 atoms, 36 k-points, bands at 1 k-point): 25 s on 16 vCPUs (AMD EPYC).", "Together these used 11 vCPU-minutes."]}}